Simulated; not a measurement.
{"formula": "CaCrC", "space_group": "P4/nmm", "property": "optical response and colour of a metal", "method": {"name": "r²SCAN+rVV10", "program": "dft", "known_error": "In our tests on 21 metals, its reflectance near 633 nm missed the measured one by 4 percentage points in the median, but by 19 to 28 in copper, TiN and AuAl₂, and in an earlier test by 38 in VN."}, "notes": ["The spectrum is that of independent particles, without local fields or spin–orbit coupling. The free electrons' damping isn't calculated, but taken as 0.1 eV. The transitions between bands are smeared by 0.1 eV, and their lifetimes, which would smooth peaks and dips, are left out.", "A reflectance is a flat surface's at normal incidence, and the colour is that of its mirror reflection in daylight. They and ε are means over polarisations. The film is free-standing and has that mean ε, and the sunlight is AM1.5G. The sphere is far smaller than the wavelength, and a value for a range is a mean over photon energy. The dip is the lowest clear local minimum from 390 to 750 nm, and its place is only rough.", "These are the figures of the magnetic order that is given, and can change much with that order. The plasma energy and colour can be far off if the moments are false. Local fields would change ε most for light polarised perpendicular to its layers.", "The lowest plasmon is taken as the first energy at which ε₁ rises through zero with an ε₂ under 2, or under 5 if that zero is sharp. The strongest peak of energy loss can lie far higher. Over 8 eV ε₁ often grazes zero, so the plasmon can be many eV wide, and another zero could have counted. Its energy hasn't been tested against measurement.", "The remaining notes are on the crystal's structure and ground state.", "r²SCAN puts the magnetic metals Cr, Fe and Co too low in energy beside many of their compounds, so one that has been made can seem unstable, most of all where that element is among its competing phases.", "r²SCAN+rVV10 can give a metal moments that are too large, or that the real one lacks, and can choose the wrong order."], "structure": {"origin_choice": 2, "cell": {"a": 3.35, "c": 8.635}, "sites": [["Ca", "2c", 0.25, 0.25, 0.2967], ["Cr", "2a", 0.75, 0.25, 0], ["C", "2c", 0.25, 0.25, 0.8607]], "relaxed_in": "r²SCAN+rVV10", "starting_structure": "a calculated one from the Alexandria database"}, "values": {"unscreened_plasma_energy_of_free_electrons_eV": 2.72, "least_unscreened_plasma_energy_over_polarisations_eV": 1.54, "polarisation_of_plasmon_and_onset": "across c", "lowest_plasmon_eV": 11.02, "interband_onset_eV": null, "reflectance_percent": {"450 nm": 32, "550 nm": 46, "633 nm": 40, "650 nm": 41}, "permittivity_at_633_nm": {"ε1": 2.5, "ε2": 11}, "dip_in_reflectance": {"wavelength_nm": 430, "reflectance_percent": 29}, "interband_ε2": {"0.5 eV": 51, "0.75 eV": 36, "1 eV": 20, "1.25 eV": 16, "1.5 eV": 13, "2 eV": 12, "3 eV": 7.4, "5 eV": 6.9}, "colour_CIELAB": {"L*": 72, "a*": -7, "b*": 15, "C*": 16}, "sunlight_absorbed_by_an_opaque_piece_percent": 53, "daylight_through_a_10_nm_film_percent": 38, "width_of_hyperbolic_range_eV": 0.0, "absorption_of_a_small_sphere_in_water_um2_per_um3": {"400 to 700 nm": 23, "700 to 1350 nm": 8.9}, "mean_interband_ε2_from_800_to_2500_nm": 25}, "ground_state": {"method": "r²SCAN+rVV10", "program": "dft", "energy_above_hull_meV_per_atom": 125, "magnetic_order": "antiferromagnetic"}, "notes_on_the_results": {"notes": ["The free electrons' plasma energy is 2.72 eV (3.1 across c and 1.5 along c). The plasmon is given for light polarised across c, where the crystal conducts best. That polarisation's ε₁ first rises through zero at 1.48 eV, but with an ε₂ of 16 that is too damped to count as a plasmon. The lowest zero that is sharp, or has little loss, is the plasmon at 11.02 eV.", "Up to 8 eV, the mean ε₂ of the transitions between bands has local peaks of 8.7 at 4.0 eV and 7.2 at 5.2 eV. For light polarised across c, the ε₂ of the transitions between bands is already over 1 at 0.3 eV, the lowest energy that is looked at, so no onset is given. A clear window, in which it stays under 1 just above the plasmon, is looked for only where the plasmon lies under 5 eV.", "At 633 nm, depending on the polarisation, it reflects 43% across c and 35% along c, a contrast of 8 points.", "Between 0.5 and 5 eV, a small sphere of it in water absorbs with its most prominent peak at 4.36 eV, where its cross-section for each volume is 49 μm² per μm³ and ε is −2.1 + 6.9i for the polarisation that absorbs most. The sphere's plasmon needs ε₁ near −3.5 and a small ε₂.", "From 5.01 eV to 6.29 eV, ε₁ is negative for one polarisation and positive for another, and that is the widest of several such stretches. But to count as hyperbolic it has to be larger in size than ε₂ in both, and no such range is 0.05 eV wide. Within that stretch it comes nearest at 5.92 eV, where ε is −2.5 + 4.1i across c and 6.1 + 9.1i along c."]}, "run_times": {"this_property": ["r²SCAN+rVV10 single point with independent-particle optics (12 atoms, 484 k-points, 242-point k-mesh for the optics, 157 bands, k·p interpolation between the k-points, spin-polarised): 50 s on 16 vCPUs (AMD EPYC)."]}}